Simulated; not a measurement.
{"series": "The hops that limit the travel of guests with a vacancy of Mo in bcc Mo", "what_changes": "the guest", "about": "These values are gathered from the members' own records, and the series may have further members that aren't given here. A pair of members is compared in the methods that have both. The methods disagree on it if two put it in opposite orders, each by more than any stated margin, and it's otherwise too close to tell if one is within that margin. Signs are counted likewise. A percentage is null where the mean size is within the margin. Agreement between methods doesn't show that they're right.", "quantities": [{"quantity": "the migration volume, in Å³", "methods_and_checks": ["Plane-wave PAW DFT, from supercells' stresses, with each method on its own lattice. This kind missed its check against measurements. The main methods missed five measured migration volumes, all small and four of them in metals, by 93% of their mean size on average, and one in its sign. PBEsol came within 15% on average of ten activation volumes of diffusion in Cu, Ag, Au and Al, but those are mostly the vacancy's formation. Five interstitials' anisotropies at rest in bcc metals came within 4% on average, though four were measured only as one range. No compound or saddle's anisotropy was checked. The k-mesh suits the barrier and the migration volume, in which its error mostly cancels, but is coarse for each state's own relaxation volume and dipole. "], "members": [{"member": "Ag on a site of Mo paired with a vacancy of Mo", "note": "The atom that moves most is Mo.", "PBEsol": 0.2, "r²SCAN": 0.4, "RPBE": 0.4}, {"member": "Al on a site of Mo paired with a vacancy of Mo", "note": "The atom that moves most is Mo.", "PBEsol": -0.4, "r²SCAN": -0.2, "RPBE": -0.1}, {"member": "Au on a site of Mo paired with a vacancy of Mo", "note": "The atom that moves most is Mo.", "PBEsol": 0.4, "r²SCAN": 0.6, "RPBE": 0.6}, {"member": "Cr on a site of Mo paired with a vacancy of Mo", "note": "The atom that moves most is Mo.", "PBEsol": 0.0, "r²SCAN": 0.6, "RPBE": 0.3}, {"member": "Cu on a site of Mo paired with a vacancy of Mo", "note": "The atom that moves most is Mo.", "PBEsol": -0.5, "r²SCAN": -0.4, "RPBE": -0.3}, {"member": "Ga on a site of Mo paired with a vacancy of Mo", "note": "The atom that moves most is Mo.", "PBEsol": -0.3, "r²SCAN": -0.1, "RPBE": 0.0}, {"member": "Ge on a site of Mo paired with a vacancy of Mo", "note": "The atom that moves most is Mo.", "PBEsol": -0.3, "r²SCAN": 0.0, "RPBE": 0.1}, {"member": "In on a site of Mo paired with a vacancy of Mo", "note": "The atom that moves most is Mo.", "PBEsol": 0.1, "r²SCAN": 0.4, "RPBE": 0.4}, {"member": "Mg on a site of Mo paired with a vacancy of Mo", "note": "The atom that moves most is Mo.", "PBEsol": -0.1, "r²SCAN": 0.1, "RPBE": 0.2}, {"member": "Mn on a site of Mo paired with a vacancy of Mo", "note": "The atom that moves most is Mo.", "PBEsol": -1.0, "r²SCAN": -0.7, "RPBE": -0.8}, {"member": "Ni on a site of Mo paired with a vacancy of Mo", "note": "The atom that moves most is Mo.", "PBEsol": -0.6, "r²SCAN": -0.4, "RPBE": -0.4}, {"member": "Pd on a site of Mo paired with a vacancy of Mo", "note": "The atom that moves most is Mo.", "PBEsol": 0.2, "r²SCAN": 0.4, "RPBE": 0.5}, {"member": "Pt on a site of Mo paired with a vacancy of Mo", "note": "The atom that moves most is Mo.", "PBEsol": 0.3, "r²SCAN": 0.5, "RPBE": 0.5}, {"member": "Re on a site of Mo paired with a vacancy of Mo", "note": "The atom that moves most is Re.", "PBEsol": -0.1, "r²SCAN": 0.3, "RPBE": 0.3}, {"member": "Ru on a site of Mo paired with a vacancy of Mo", "note": "The atom that moves most is Mo.", "PBEsol": -0.2, "r²SCAN": 0.0, "RPBE": 0.0}, {"member": "Si on a site of Mo paired with a vacancy of Mo", "note": "The atom that moves most is Mo.", "PBEsol": -0.4, "r²SCAN": -0.1, "RPBE": -0.1}, {"member": "Sn on a site of Mo paired with a vacancy of Mo", "note": "The atom that moves most is Mo.", "PBEsol": 0.2, "r²SCAN": 0.5, "RPBE": 0.5}, {"member": "Ta on a site of Mo paired with a vacancy of Mo", "note": "The atom that moves most is Mo.", "PBEsol": 0.0, "r²SCAN": 0.2, "RPBE": 0.3}, {"member": "Ti on a site of Mo paired with a vacancy of Mo", "note": "The atom that moves most is Mo.", "PBEsol": 0.3, "r²SCAN": 0.5, "RPBE": 0.6}, {"member": "W on a site of Mo paired with a vacancy of Mo", "note": "The atom that moves most is W.", "PBEsol": -0.1, "r²SCAN": 0.1, "RPBE": 0.1}, {"member": "Zn on a site of Mo paired with a vacancy of Mo", "note": "The atom that moves most is Mo.", "PBEsol": 0.2, "r²SCAN": 0.5, "RPBE": 0.5}, {"member": "Zr on a site of Mo paired with a vacancy of Mo", "note": "The atom that moves most is Mo.", "PBEsol": -0.1, "r²SCAN": 0.1, "RPBE": 0.2}, {"member": "a vacancy of Mo", "note": "The hop is a nearest neighbour's into the vacancy, and no other path was searched.", "PBEsol": -0.1, "r²SCAN": 0.2, "RPBE": 0.2}, {"member": "vanadium on a site of Mo paired with a vacancy of Mo", "note": "The atom that moves most is V.", "PBEsol": 1.0, "r²SCAN": 1.3, "RPBE": 1.2}], "agreement": {"margin": 0.7, "all methods": {"on_each_member's_sign": {"agree": 1, "disagree": 0, "too_close_to_tell": 23}, "on_each_pair's_order": {"agree": 41, "disagree": 0, "too_close_to_tell": 235}}, "r²SCAN against PBEsol": {"on_each_member's_sign": {"agree": 1, "disagree": 0, "too_close_to_tell": 23}, "on_each_pair's_order": {"agree": 45, "disagree": 0, "too_close_to_tell": 231}, "mean_difference": 0.254, "mean_absolute_difference_as_percent_of_the_mean_size": null, "mean_absolute_difference_in_changes_between_members_as_percent_of_their_mean_size": null}, "RPBE against PBEsol": {"on_each_member's_sign": {"agree": 2, "disagree": 0, "too_close_to_tell": 22}, "on_each_pair's_order": {"agree": 43, "disagree": 0, "too_close_to_tell": 233}, "mean_difference": 0.271, "mean_absolute_difference_as_percent_of_the_mean_size": null, "mean_absolute_difference_in_changes_between_members_as_percent_of_their_mean_size": null}}}]}